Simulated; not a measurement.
{"formula": "VRu3Ir", "space_group": "P2_1/m", "property": "Bader charges", "method": {"name": "r²SCAN, with Bader's analysis of the density", "program": "our DFT code", "known_error": "In our tests on over 100 crystals, our DFT code's and VASP's mean charges of an element differed by 0.01 e in the median, and by about 0.3 e at most, in perchlorates, where our DFT code's match a calculation with all the electrons."}, "notes": ["Sites are numbered by element in the order of the structure's list, and are given only where an element's atoms differ by 0.05 e or more.", "A Bader charge is not an oxidation state: in a salt it's usually smaller, and in an alloy it also counts how the atoms share the space.", "Our own script averages the atoms' charges, and gives any maximum of the density on a bond between two like atoms of a non-metal or metalloid to those atoms.", "Electrons between the atoms, as in an electride, count as an atom's unless the density has a maximum there.", "The values leave out spin–orbit coupling.", "The remaining notes are on the crystal's structure and ground state.", "r²SCAN can give a metal moments that are too large, or that the real one lacks, and can choose the wrong order."], "caution": "The crystal's structure or ground state is in some doubt; see the notes after the results.", "structure": {"cell": {"a": 4.656, "b": 4.298, "c": 7.169, "beta": 108.4}, "sites": [["V", "2e", 0.0179, 0.25, 0.3896], ["Ru", "2e", 0.2326, 0.25, 0.7999], ["Ru", "2e", 0.6337, 0.25, 0.5965], ["Ru", "2e", 0.8341, 0.25, 0.9934], ["Ir", "2e", 0.4276, 0.25, 0.2028]], "relaxed_in": "r²SCAN", "starting_structure": "a calculated one from the Alexandria database"}, "values": {"mean_charges_e": {"V": 1.11, "Ru": -0.16, "Ir": -0.64}, "charges_of_unlike_sites_e": {"Ru1": -0.23, "Ru2": -0.28, "Ru3": 0.04}, "mean_basin_volumes_Å3": {"V": 9.4, "Ru": 14.2, "Ir": 16.0}}, "ground_state": {"method": "r²SCAN", "program": "our DFT code", "energy_above_hull_meV_per_atom": 84, "magnetic_order": "ferromagnetic", "kind_of_order_is_decided_in_this_method": false}, "notes_on_the_results": {"notes": ["The remaining notes are on the crystal's structure and ground state.", "The magnetic order is undecided, since the lowest states are too close to rank with confidence."]}, "run_times": {"this_property": ["Our DFT code, r²SCAN single point with Bader charges (10 atoms, 720 k-points, spin-polarised): 2.2 min on 16 vCPUs (Intel Xeon)."]}}